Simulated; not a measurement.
{"formula": "MgMnV4O12", "space_group": "C2", "property": "magnetocrystalline anisotropy and orbital moments", "method": {"name": "r²SCAN with spin–orbit coupling, in the projected form, by second variation", "program": "dft", "known_error": "On insulators with first-row d³ or high-spin d⁵ ions in our tests, it missed the measured anisotropy by up to 0.35 meV per magnetic atom. On eight of those in the DFT code, second variation missed by up to 0.13 meV, which was half of that crystal's measured value, and gave the wrong sign for one with a tiny anisotropy. r²SCAN has no unique form for spins that can tilt. On 60 random magnets with small cells, in the DFT code but with older PAW data and coarser k-meshes, the spin–orbit part in its multicollinear form, which we trust less, differed from the projected form's by a median of 21%, and had the other sign for 6. In the projected form, second variation came within 10% of self-consistent runs for 56 of the 58 of those that had both."}, "notes": ["These values belong to the calculated collinear order, which may well not be the real one, and another order would have others.", "The anisotropy field is 2K/M, the magnetic hardness is √(K/μ₀M²), and the bound on the energy product is for a coercivity as large as that field.", "The anisotropy is for 0 K, and includes the dipolar energy.", "An element's sites are numbered as they come in the structure.", "The remaining notes are on the crystal's structure and ground state.", "In our tests on oxides of divalent Mn or Ni, the gap in r²SCAN with a U was mostly too narrow, by up to 1.8 eV.", "r²SCAN+U can choose the wrong magnetic order, or give one to a crystal that really has none."], "caution": "Some of these results are doubtful; see the notes after them.", "values": {"anisotropy_constant_MJ_per_m3": 0.033, "anisotropy_energy_meV_per_magnetic_atom": 0.05, "easy_axis": "[1 0 0.52]", "hard_axis": "b", "direction_is_clear_of_the_known_error": false, "anisotropy_field_T": 0.35, "magnetic_hardness_parameter": 0.85, "bound_on_the_energy_product_kJ_per_m3": 11, "spin_magnetisation_T": 0.24}, "structure": {"cell": {"a": 10.678, "b": 8.428, "c": 5.832, "beta": 112.27}, "sites": [["Mg", "2a", 0, -0.0043, 0], ["Mn", "2b", 0, 0.1985, 0.5], ["V", "4c", 0.203, 0.8515, 0.4601], ["V", "4c", 0.2067, 0.6549, 0.9693], ["O", "4c", 0.122, 0.1315, 0.8912], ["O", "4c", 0.1248, 0.0293, 0.4031], ["O", "4c", 0.1332, 0.3661, 0.4525], ["O", "4c", 0.1361, 0.7798, 0.1471], ["O", "4c", 0.143, 0.4827, 0.9453], ["O", "4c", 0.1536, 0.7406, 0.6678]], "relaxed_in": "r²SCAN+U (U = 1.7 eV on Mn and 1 eV on V)", "starting_structure": "a calculated one from the Materials Project"}, "ground_state": {"method": "r²SCAN+U", "program": "dft", "energy_above_hull_meV_per_atom": 81, "magnetic_order": "ferromagnetic", "kind_of_order_is_decided_in_this_method": false}, "notes_on_the_results": {"notes": ["Spin–orbit coupling is added to the collinear state by second variation. In r²SCAN the spin moments within atomic spheres are Mn 4.07, V1 0.09, V2 0.04 μB. This calculation leaves out the U, so its moments and gap differ from the ground state's. Without spin–orbit coupling, and on a rough k-mesh, the gap is about 1.6 eV.", "The easiest direction comes out as [1 0 0.52]. Spins along [0.06 0 1] cost 0.050 meV per magnetic atom more, and along b, the hardest, 0.067. The barrier between the first two is K = 0.0331 MJ/m³, to within about 0.0003 from the k-points and their smearing. In our tests on insulators semilocal functionals have missed by as much as this K, so which direction is easiest is in some doubt.", "In meV per magnetic atom, the energy along [0.06 0 1] less that along [1 0 0.52] is made of +0.050 from spin–orbit coupling in second variation and +0.000 from the dipolar fields between the atoms (without a sample's shape). Half the change in each element's spin–orbit energy is Mg +0.000, Mn +0.018, V +0.039, O −0.006. That splits what two elements cause together equally between them, and would add up to the first part if second order were exact.", "Orbital moments projected on orthogonalised (Löwdin) atomic orbitals are all under 0.002 μB.", "The dipolar part is summed over the spin density of the run without spin–orbit coupling. It leaves out each atom's field on itself, taking an atom to be all the points that lie nearest to it. With touching spheres as the atoms, it would be −0.004 meV per magnetic atom, in place of +0.000.", "In its projected form, r²SCAN sees the spin density only along the direction that is being tested, so a tilt of the spins away from that direction has no exchange field.", "The finest k-mesh has 288 points, with a smearing of 0.05 eV. The directions are compared by their free energies at that smearing. The PAW data and the cutoff, of 594 eV, are the defaults of the DFT code.", "The remaining notes are on the crystal's structure and ground state.", "Another structure of this formula, one from the Materials Project in space group C2 too but with its atoms arranged differently, lies 81 meV per atom below the crystal.", "The magnetic order is undecided, since the lowest states are too close to rank with confidence."]}, "run_times": {"this_property": ["r²SCAN single point (18 atoms, 36 k-points, spin-polarised): 75 s on 4 vCPUs (Intel Xeon).", "NumPy and SciPy, dipolar sum over the spin density: 33 s on 4 vCPUs (Intel Xeon).", "r²SCAN single point with force-theorem magnetic anisotropy, continued from the converged state (18 atoms, 36 k-points, 288-point k-mesh for the non-self-consistent bands, spin-polarised): 12 min on 4 vCPUs (Intel Xeon).", "Together these used 54 vCPU-minutes."]}}